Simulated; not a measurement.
{"formula": "Ti3Ta3Ge4", "space_group": "Amm2", "property": "orbital make-up of the electronic states", "method": {"name": "r²SCAN, with Löwdin's projections of the states", "program": "our DFT code", "known_error": "In our tests on 61 crystals, our DFT code and VASP agreed within 0.05 eV on a centre and 1 point on a share nine times in ten, but another choice of orbitals often changes a share by 10 to 60% of itself, and typically moves a centre by 0.1 eV, or by 0.3 for an early metal's d and 0.7 for a metal's p."}, "notes": ["Our DFT code projects the states on free atoms' orbitals, made orthogonal by Löwdin's method, and our own script averages over energy, so counts and shares are approximate.", "A shell's centre is the mean energy of the middle 80% of its filled states, over all its element's atoms, and its marks are the means around their 10% and 90% points. Its count includes its share of the bonds, so a formally empty shell has one too.", "Energies are from the Fermi level, and states are counted down to −17 eV. A shell may have gaps between its marks, so its centre is a mean and needn't be a level. Weight in a distant band can pull a mark far out, and the centre too.", "Densities of states are of both spins, and are converged to about 5%, except beside narrow peaks and in dips. Those at the Fermi level are averaged over about 0.1 eV, so beside a steep edge they take in its tail.", "The rest of the states lies in shells that aren't named, such as most elements' outer s, or in no orbital, as between the atoms. Most metals' empty p shells aren't projected on, so their neighbours' counts and shares take in part of that weight.", "These states are calculated without spin–orbit coupling, which would split Ta 5d."], "structure": {"cell": {"a": 3.498, "b": 9.564, "c": 9.636}, "sites": [["Ti", "2a", 0, 0, 0], ["Ti", "4d", 0, 0.1698, 0.3303], ["Ta", "2a", 0, 0, 0.6594], ["Ta", "4e", 0.5, 0.2484, 0.5818], ["Ge", "2b", 0.5, 0, 0.1973], ["Ge", "2b", 0.5, 0, 0.4569], ["Ge", "4e", 0.5, 0.1328, 0.8342]], "relaxed_in": "r²SCAN", "starting_structure": "a calculated one from the Alexandria database"}, "values": {"filled_shells": {"Ti 3d": {"electrons_per_atom": 3.0, "centre_eV": -1.96, "lower_mark_eV": -5.4, "upper_mark_eV": -0.5}, "Ta 5d": {"electrons_per_atom": 4.1, "centre_eV": -2.33, "lower_mark_eV": -6.1, "upper_mark_eV": -0.7}, "Ge 4s": {"electrons_per_atom": 1.3, "centre_eV": -9.8, "lower_mark_eV": -11.7, "upper_mark_eV": -6.0}, "Ge 4p": {"electrons_per_atom": 3.0, "centre_eV": -3.89, "lower_mark_eV": -7.0, "upper_mark_eV": -1.8}}, "states_at_the_fermi_level_per_eV_per_atom": 0.33, "mean_states_per_eV_per_atom_in_ranges_from_the_fermi_level": {"−1.5 to 0 eV": 0.6, "−0.3 to 0 eV": 0.32, "0 to 0.3 eV": 0.31, "0 to 1.5 eV": 0.59}, "shares_at_the_fermi_level_percent": {"Ti 3d": 48, "Ta 5d": 38, "Ge 4p": 9, "Ge 4s": 1, "the rest": 4}, "states_at_the_fermi_level_per_eV_per_atom_of_its_element": {"Ti 3d": 0.53, "Ta 5d": 0.41, "Ge 4s": 0.007, "Ge 4p": 0.075}}, "ground_state": {"method": "r²SCAN", "program": "our DFT code", "energy_above_hull_meV_per_atom": 0, "magnetic_order": "none"}, "notes_on_the_results": {"notes": ["Within 1.5 eV of the Fermi level the density of states, per eV and atom and averaged over about 0.1 eV, is highest (0.96) at +1.30 eV. Within 1.5 eV of the Fermi level it is lowest (0.26) at +0.30 eV."]}, "run_times": {"this_property": ["Our DFT code, r²SCAN single point with density of states (10 atoms, 360 k-points, 1,900-point k-mesh for the density of states): 50 s on 16 vCPUs (AMD EPYC)."]}}